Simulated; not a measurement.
{"formula": "CoNi4Zn5", "space_group": "P4/mmm", "property": "plasma frequency and Fermi velocity", "method": {"name": "r²SCAN", "program": "The DFT code and BoltzTraP2 26.3.1", "known_error": "In our tests on 28 metals, its plasma frequencies missed the measured ones by 13% in the median and were mostly too high, most of all in the magnets Fe and FeSn, at 1.7 and 2.6 times the measured."}, "notes": ["BoltzTraP2 interpolated the bands from 180 irreducible k-points. The sums over the Fermi surface are at 300 K, without spin–orbit coupling. The plasma frequency is Drude's, unscreened. All electrons are taken to have one mean free path λ, which isn't calculated. Correlations that make electrons heavier are left out.", "These are the figures of the magnetic order that is given, and can change much with that order.", "The remaining notes are on the crystal's structure and ground state.", "r²SCAN puts the magnetic metals Cr, Fe and Co too low in energy beside many of their compounds, so one that has been made can seem unstable, most of all where that element is among its competing phases.", "r²SCAN can give a metal moments that are too large, or that the real one lacks, and can choose the wrong order."], "caution": "The crystal's structure or ground state is in some doubt; see the notes after the results.", "structure": {"cell": {"a": 2.681, "c": 16.253}, "sites": [["Co", "1a", 0, 0, 0], ["Ni", "2g", 0, 0, 0.2033], ["Ni", "2g", 0, 0, 0.401], ["Zn", "1d", 0.5, 0.5, 0.5], ["Zn", "2h", 0.5, 0.5, 0.1051], ["Zn", "2h", 0.5, 0.5, 0.3024]], "relaxed_in": "r²SCAN", "starting_structure": "a calculated one from the Alexandria database"}, "values": {"plasma_frequency_eV": 5.44, "rms_fermi_velocity_1e5_m_per_s": 6.6, "resistivity_times_mean_free_path_1e-16_ohm_m2": 12.0, "lowest_plasma_frequency_eV": 5.19, "highest_plasma_frequency_eV": 5.9, "resistivity_times_mean_free_path_along_best_axis_1e-16_ohm_m2": 11.5, "resistivity_times_mean_free_path_along_worst_axis_1e-16_ohm_m2": 12.2, "spin_polarisation_of_current_percent": 36}, "ground_state": {"method": "r²SCAN", "program": "dft", "energy_above_hull_meV_per_atom": 20, "magnetic_order": "ferromagnetic", "kind_of_order_is_decided_in_this_method": false}, "notes_on_the_results": {"notes": ["The plasma frequency is 5.19 eV in the ab plane and 5.90 along c, with a root mean square of 5.44.", "The resistivity times λ is 12.2 × 10⁻¹⁶ Ω m² in the ab plane and 11.5 along c, with a harmonic mean of 12.0.", "The mean plasma frequency is 4.49 eV for the majority spin and 3.07 eV for the minority spin, which add in squares. In these sums the two spins have 0.14 and 0.17 states per eV and atom, with root-mean-square velocities of 8.13 and 5.02 × 10⁵ m/s. With one relaxation time, the current's spin polarisation is 36%, in favour of the majority spin.", "The remaining notes are on the crystal's structure and ground state.", "The crystal's relaxation moved far from the starting structure.", "The magnetic order is undecided, since the lowest states are too close to rank with confidence."]}, "run_times": {"this_property": ["r²SCAN single point with band energies, 3 runs (10 atoms, 784 k-points, spin-polarised): from 12 s (bands at 180 k-points) to 38 s (bands at 320 k-points) on 16 vCPUs, summing to 72 s.", "BoltzTraP2, band interpolation and Boltzmann transport, 2 runs (10 atoms, 28 bands): 15 s (180 irreducible k-points) and 23 s (77 irreducible k-points) on 4 vCPUs (AMD EPYC).", "Together these used 22 vCPU-minutes."]}}